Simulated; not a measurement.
{"formula": "VPd6Cu", "space_group": "P4/mmm", "property": "vacancy", "of": {"defect": "Cu vacancy", "charge": 0}, "method": {"name": "r²SCAN supercell, relaxed in a fixed cell", "program": "dft", "known_error": "In 25 pure metals the vacancy's energy was 0.3 eV from the measured one on average and up to 1.1 eV off; no alloy or metallic compound was checked, and of magnetic compounds only two oxides, whose O vacancies were 0.3 and 0.9 eV too high."}, "notes": ["It is in an antiferromagnetic supercell of 64 atoms that repeats every 10.9 Å.", "In the compound the chemical potential of Cu is at most its element's, and wherever it is lower, the vacancy costs less by as much.", "The remaining notes are on the crystal's structure and ground state.", "r²SCAN can give a metal moments that are too large, or that the real one lacks, and can choose the wrong order."], "values": {"formation_energy_with_its_atom_put_in_its_element_eV": 1.37, "the_same_with_no_atom_moved_eV": 1.38, "element_as": "fcc Cu (space group Fm-3m)", "change_of_net_moment_muB": 0.1}, "structure": {"cell": {"a": 3.846, "c": 7.735}, "sites": [["V", "1a", 0, 0, 0], ["Pd", "1c", 0.5, 0.5, 0], ["Pd", "1d", 0.5, 0.5, 0.5], ["Pd", "4i", 0, 0.5, 0.2473], ["Cu", "1b", 0, 0, 0.5]], "relaxed_in": "r²SCAN", "starting_structure": "a calculated one from the Alexandria database"}, "ground_state": {"method": "r²SCAN", "program": "dft", "energy_above_hull_meV_per_atom": 8, "magnetic_order": "antiferromagnetic"}, "notes_on_the_results": {"notes": ["Relaxing moves the nearest atoms: 12 Pd by under 0.01 Å on average.", "A learned potential (PET-OMat) gave DFT its first guess, and found no other low minimum by pushing the atoms around this vacancy."]}, "run_times": {"this_property": ["The learned potential PET-OMat, relaxations of a supercell with a vacancy (63 atoms, 1 defect position): 23 s on 16 vCPUs (Intel Xeon).", "r²SCAN relaxation in a fixed cell, 2 runs (16 k-points, spin-polarised, 4 steps): 48 s (63 atoms) and 52 s (64 atoms) on 16 vCPUs (AMD EPYC).", "r²SCAN single point, 3 runs (spin-polarised): from 30 s (63 atoms, 16 k-points) to 4.2 min (63 atoms, 200 k-points) on 16 vCPUs (AMD EPYC), summing to 5.5 min.", "r²SCAN single point (16 atoms, 64 k-points, spin-polarised): 23 s on 4 vCPUs (AMD EPYC).", "Together these used 2.0 vCPU-hours.", "Its runs, timed or not, include those on the perfect crystal, but not any shared ones behind its element's energy."]}}